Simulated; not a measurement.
{"formula": "Na2CuSbS3", "space_group": "P2_1/c", "property": "effective masses", "method": {"name": "r²SCAN without spin–orbit coupling or phonons, as the bare bands' conductivity masses, averaged over each edge's carriers at 300 K", "program": "The DFT code and BoltzTraP2 26.3.1", "known_error": "In our tests against HSE06 with spin–orbit coupling, r²SCAN's mean masses were 8% off for the electrons of 12 semiconductors and 13% off for the holes of nine, which were mostly too light."}, "notes": ["A carrier's mass is the harmonic mean over directions.", "The distance to the next band is the least at one k-point, among the states within 0.1 eV of the edge.", "Spin–orbit coupling splits a degenerate valence top, and can make the holes' density-of-states mass lighter.", "Coordinates of k are in the reciprocal axes of the conventional cell.", "The remaining notes are on the crystal's structure and ground state.", "r²SCAN puts Cu's and Ag's filled d levels too high, so such a compound's gap is typically 0.6 to 1.1 eV too narrow, and can close."], "values": {"electron_mass_mₑ": 0.35, "electron_masses_by_direction_mₑ": {"at 4° from a": 0.13, "along b": 1.6, "at 4° from the normal to the ab plane": 2.1}, "electron_density_of_states_mass_mₑ": 0.74, "effective_density_of_conduction_states_at_300_K_per_cm3": 1.6e+19, "conduction_bottom_at": "zone-boundary point k = (0.5, 0, 0)", "distance_to_the_next_conduction_band_eV": 0.0, "hole_mass_mₑ": 1.4, "hole_masses_by_direction_mₑ": {"along a": 0.54, "along b": 3.8, "normal to the ab plane": 12}, "hole_density_of_states_mass_mₑ": 4.2, "effective_density_of_valence_states_at_300_K_per_cm3": 2.2e+20, "valence_top_at": "zone-boundary point k = (0.5, 0.5, −0.5)", "distance_to_the_next_valence_band_eV": 0.0}, "structure": {"cell": {"a": 5.852, "b": 16.945, "c": 7.035, "beta": 117.46}, "sites": [["Na", "4e", 0.0718, 0.1145, 0.1179], ["Na", "4e", 0.3446, 0.0392, 0.6926], ["Cu", "4e", 0.3934, 0.2154, 0.9064], ["Sb", "4e", 0.2442, 0.6731, 0.0184], ["S", "4e", 0.1591, 0.5557, 0.8048], ["S", "4e", 0.2078, 0.1979, 0.5476], ["S", "4e", 0.4169, 0.6125, 0.3719]], "relaxed_in": "r²SCAN", "starting_structure": "a calculated one from the Materials Project"}, "ground_state": {"method": "r²SCAN", "program": "dft", "energy_above_hull_meV_per_atom": 0, "magnetic_order": "none"}, "notes_on_the_results": {"notes": ["The valence band comes within 0.02 eV of its top at the zone-boundary point k = (0.5, 0, 0) too.", "Two bands meet at the valence top, to within 5 meV."]}, "run_times": {"this_property": ["r²SCAN single point with band energies, 6 runs (28 atoms, 16 k-points): from 18 s (bands at 39 k-points) to 88 s (bands at 320 k-points) on 16 vCPUs (AMD EPYC), summing to 5.7 min.", "BoltzTraP2, band interpolation and Boltzmann transport (28 atoms, 12 bands, 723 irreducible k-points): 19 s on 4 vCPUs (AMD EPYC).", "Together these used 92 vCPU-minutes."]}}